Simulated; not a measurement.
{"formula": "SrCu3Zn2", "space_group": "Cmcm", "property": "electric field gradients and quadrupole couplings", "method": {"name": "r²SCAN", "program": "dft", "known_error": "In our tests on 74 crystals, 83 quadrupole couplings of various elements lay typically 10% from the measured ones, and within 25% four times in five, though small ones can be far off."}, "notes": ["The gradients are for atoms at rest. Vzz is the tensor's principal value of largest size. A coupling is the size of eQVzz/h, for the isotope's tabulated quadrupole moment Q (Stone, IAEA, INDC(NDS)-0833, 2021). A site's number counts its element's sites in the structure's order."], "caution": "Some of these results are doubtful; see the notes after them.", "values": {"sites": {"Sr": {"Vzz_1e21_V_per_m2": 4.11, "asymmetry": 0.77, "isotope": "87Sr", "quadrupole_coupling_size_MHz": 30.3, "highest_NQR_line_MHz": 4.8}, "Cu1": {"Vzz_1e21_V_per_m2": -3.32, "asymmetry": 0.57, "Vzz_axis": "along a", "isotope": "63Cu", "quadrupole_coupling_size_MHz": 17.6, "highest_NQR_line_MHz": 9.29}, "Cu2": {"Vzz_1e21_V_per_m2": 3.9, "asymmetry": 0.38, "Vzz_axis": "at 58° to its shortest bond (to Cu)", "isotope": "63Cu", "quadrupole_coupling_size_MHz": 20.7, "highest_NQR_line_MHz": 10.6}, "Zn": {"Vzz_1e21_V_per_m2": 2.56, "asymmetry": 0.44, "isotope": "67Zn", "quadrupole_coupling_size_MHz": 7.55, "highest_NQR_line_MHz": 2.19}}}, "structure": {"cell": {"a": 10, "b": 8.222, "c": 5.067}, "sites": [["Sr", "4c", 0, 0.1844, 0.25], ["Cu", "4c", 0, 0.5746, 0.25], ["Cu", "8g", 0.1954, 0.7637, 0.25], ["Zn", "8e", 0.288, 0, 0]], "relaxed_in": "r²SCAN", "starting_structure": "a calculated one from the Alexandria database"}, "ground_state": {"method": "r²SCAN", "program": "dft", "energy_above_hull_meV_per_atom": 10, "magnetic_order": "none"}, "notes_on_the_results": {"notes": ["By Löwdin's projections, Cu1's d orbitals hold 9.81 electrons, and dxy + dx²−y² − (dxz + dyz)/2 − dz² is +0.02, with z along the axis of Vzz; Cu2's d orbitals hold 9.81 electrons, and dxy + dx²−y² − (dxz + dyz)/2 − dz² is −0.02, with z along the axis of Vzz. These counts move charge from anions to cations, so they compare only between sites with like neighbours, and to about 0.03 electron. A positive imbalance makes Vzz more positive, but uneven p orbitals, which aren't counted, often outweigh it.", "At Sr and Zn, a coarser mesh of k-points may change the gradient by up to a quarter, or by 0.04 × 10²¹ V/m² where it is small."]}, "run_times": {"this_property": ["r²SCAN single point with electric field gradients, 2 runs (12 atoms): 12 s (448 k-points) and 24 s (896 k-points) on 16 vCPUs (AMD EPYC).", "r²SCAN single point (12 atoms, 448 k-points): 17 s on 16 vCPUs (AMD EPYC).", "Together these used 14 vCPU-minutes."]}}